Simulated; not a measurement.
{"formula": "Ti3Fe8Pt", "space_group": "P3m1", "property": "Bader charges", "method": {"name": "r²SCAN, with Bader's analysis of the density", "program": "our DFT code", "known_error": "In our tests on over 100 crystals, our DFT code's and VASP's mean charges of an element differed by 0.01 e in the median, and by about 0.3 e at most, in perchlorates, where our DFT code's match a calculation with all the electrons."}, "notes": ["Sites are numbered by element in the order of the structure's list, and are given only where an element's atoms differ by 0.05 e or more.", "A Bader charge is not an oxidation state: in a salt it's usually smaller, and in an alloy it also counts how the atoms share the space.", "Our own script averages the atoms' charges, and gives any maximum of the density on a bond between two like atoms of a non-metal or metalloid to those atoms.", "Electrons between the atoms, as in an electride, count as an atom's unless the density has a maximum there.", "The values leave out spin–orbit coupling.", "The remaining notes are on the crystal's structure and ground state.", "r²SCAN puts the magnetic metals Cr, Fe and Co too low in energy beside many of their compounds, so one that has been made can seem unstable, most of all where that element is among its competing phases.", "r²SCAN can give a metal moments that are too large, or that the real one lacks, and can choose the wrong order."], "structure": {"cell": {"a": 4.822, "c": 7.836}, "sites": [["Ti", "1a", 0, 0, 0], ["Ti", "1a", 0, 0, 0.3906], ["Ti", "1b", "1/3", "2/3", 0.5284], ["Fe", "1c", "2/3", "1/3", 0.4496], ["Fe", "1c", "2/3", "1/3", 0.9508], ["Fe", "3d", 0.4975, 0.5025, 0.2014], ["Fe", "3d", 0.8355, 0.1645, 0.6995], ["Pt", "1b", "1/3", "2/3", 0.8953]], "relaxed_in": "r²SCAN", "starting_structure": "a calculated one, made by putting other elements into a structure from the Materials Project or the Crystallography Open Database and relaxing it with the learned potential PET-OMat"}, "values": {"mean_charges_e": {"Ti": 1.36, "Fe": -0.35, "Pt": -1.27}, "charges_of_unlike_sites_e": {"Ti1": 1.42, "Ti2": 1.3, "Ti3": 1.35, "Fe1": -0.57, "Fe2": -0.08, "Fe3": -0.41, "Fe4": -0.31}, "mean_basin_volumes_Å3": {"Ti": 10.5, "Fe": 13.2, "Pt": 20.7}}, "ground_state": {"method": "r²SCAN", "program": "our DFT code", "energy_above_hull_meV_per_atom": 55, "magnetic_order": "ferrimagnetic"}, "run_times": {"this_property": ["Our DFT code, r²SCAN single point with Bader charges (12 atoms, 700 k-points, spin-polarised): 85 s on 16 vCPUs (AMD EPYC)."]}}